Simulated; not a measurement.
{"material": "amorphous Dy₀.₆Er₀.₄O₁.₅ on 4H-SiC", "family": "amorphous insulators on GaN and silicon carbide", "design": {"channel": "4H-SiC", "host": "Dy", "guest": "Er", "share": 0.4, "nitrogen": 0}, "what": "one periodic stack of partly crystallised Dy₀.₆Er₀.₄O₁.₅ and 4H-SiC(0001), with two interfaces", "formula": "Dy23Er15C120H24O69Si120", "method": "Quenched from the melt with the learned potential PET-MAD, and partly relaxed in r²SCAN (our DFT code) with the channel's inner planes held. The barriers use this stack's line-up, HSE06 edges for the channel, and dielectric-dependent PBE0 edges for the vibrating glass. The channel is two mirrored halves, whose backs are capped with hydrogen and face each other across a gap.", "check_against_measurements": {"summary": "Barriers for holes were compared with 18 photoemission values from three groups, mostly of simple oxides on GaN. A change of insulator within one group's values was 0.63 eV off, against 1.03 eV for predicting no change, but among the metal oxides alone it was hardly better than predicting no change. Barriers for electrons failed the same check (1.6 eV off, no better than no change), and oxynitrides, the interface's own dipole and the other properties are unchecked.", "properties": {"barrier for holes": {"bar": "missed, with an error in a change of 0.63 eV, where 0.5 was allowed and predicting no change gives 1.03", "least_change_taken_as_resolved": "0.65 eV"}}, "failed": {"barrier for electrons": "an error in a change of 1.63 eV, against a bar of 0.50 and 1.60 for predicting no change"}}, "known_limit": "Against 12 measured cases on GaN and SiC, ten of this method's conduction edges were within about 0.8 eV, as often high as low. MgO's was about 3 eV too low, and that of an oxide of Al and Ti 1.5 eV too high. So a change in the barrier for electrons between insulators was no better than predicting none. Where our DFT code holds a lanthanide's 4f shell in the core, it uses pslibrary's PAW files with an added f projector. That projector was set by agreement with VASP, so a repeat in VASP isn't wholly independent.", "caveats": ["The learned potential treated Dy as Y. DFT has Dy with its 4f shell in the core, so the edges leave out any 4f levels.", "The learned potential treated Er as Y. DFT has Er with its 4f shell in the core, so the edges leave out any 4f levels.", "By our own rule, a cell is partly crystallised if its cations' strongest Bragg peak is over half a perfect crystal's. Glassy ones have 0.15 to 0.4 of it, and some lie between.", "The hybrid's gaps of these glasses can miss those of real films by about 2 eV either way. Silica's is 9.9 eV against a measured 8.9 (Afanas'ev and Stesmans, 2000), and MgO's barriers on GaN are 2.3 eV for holes and 0.1 for electrons, against a measured 1.2 and 2.8 (Supardan and colleagues, 2019)."], "quench_ps": 13.8, "partly_crystallised": true, "strongest_bragg_peak_of_the_cations": 0.721, "barriers_ev": {"electrons": -0.337, "holes": 2.783}, "r2scan_gap_at_one_k_point_ev": 1.867, "largest_force_left_ev_angstrom": 0.412, "structure_from_learned_potential": {"lattice_angstrom": [[9.228, 5.328, 0.0], [-9.228, 5.328, 0.0], [0.0, 0.0, 45.194]], "sites_fractional": [["Si", 0.0001, 0.4996, 0.6065], ["Si", 0.1665, 0.836, 0.606], ["Si", 0.0047, 0.0072, 0.6054], ["Si", 0.1697, 0.3359, 0.6055], ["Si", 0.3367, 0.6728, 0.6075], ["Si", 0.3336, 0.1734, 0.6056], ["Si", 0.5061, 0.5076, 0.6079], ["Si", 0.6708, 0.8409, 0.6079], ["Si", 0.4962, 0.0036, 0.6074], ["Si", 0.6706, 0.3408, 0.607], ["Si", 0.8389, 0.6759, 0.6073], ["Si", 0.8317, 0.1686, 0.6066], ["C", 0.1677, 0.6683, 0.5931], ["C", 0.3324, 0.0041, 0.5926], ["C", 0.1693, 0.1719, 0.591], ["C", 0.3377, 0.5055, 0.5935], ["C", 0.5025, 0.8391, 0.5935], ["C", 0.5033, 0.3397, 0.5931], ["C", 0.6702, 0.673, 0.5936], ["C", 0.8347, 0.0042, 0.5926], ["C", 0.6654, 0.1702, 0.5933], ["C", 0.8366, 0.5063, 0.5931], ["C", 0.0024, 0.8381, 0.5921], ["C", 0.0005, 0.3341, 0.5926], ["Si", 0.1668, 0.6667, 0.551], ["Si", 0.3331, 0.0006, 0.5508], ["Si", 0.167, 0.1674, 0.5501], ["Si", 0.3345, 0.5012, 0.5512], ["Si", 0.5006, 0.8344, 0.5513], ["Si", 0.5007, 0.3347, 0.551], ["Si", 0.6671, 0.6677, 0.5513], ["Si", 0.8331, 0.0005, 0.5509], ["Si", 0.6661, 0.167, 0.5511], ["Si", 0.8339, 0.5012, 0.551], ["Si", 0.0002, 0.8337, 0.5506], ["Si", 0.9998, 0.3332, 0.5507], ["C", 0.1667, 0.5, 0.5369], ["C", 0.3333, 0.8333, 0.5369], ["C", 0.1667, 1.0, 0.5369], ["C", 0.3333, 0.3333, 0.5369], ["C", 0.5, 0.6667, 0.5369], ["C", 0.5, 0.1667, 0.5369], ["C", 0.6667, 0.5, 0.5369], ["C", 0.8333, 0.8333, 0.5369], ["C", 0.6667, 1.0, 0.5369], ["C", 0.8333, 0.3333, 0.5369], ["C", 0.0, 0.6667, 0.5369], ["C", 0.0, 0.1667, 0.5369], ["Si", 0.1667, 0.5, 0.4949], ["Si", 0.3333, 0.8333, 0.4949], ["Si", 0.1667, 1.0, 0.4949], ["Si", 0.3333, 0.3333, 0.4949], ["Si", 0.5, 0.6667, 0.4949], ["Si", 0.5, 0.1667, 0.4949], ["Si", 0.6667, 0.5, 0.4949], ["Si", 0.8333, 0.8333, 0.4949], ["Si", 0.6667, 1.0, 0.4949], ["Si", 0.8333, 0.3333, 0.4949], ["Si", 0.0, 0.6667, 0.4949], ["Si", 0.0, 0.1667, 0.4949], ["C", 0.1667, 0.6667, 0.481], ["C", 0.3333, 0.0, 0.481], ["C", 0.1667, 0.1667, 0.481], ["C", 0.3333, 0.5, 0.481], ["C", 0.5, 0.8333, 0.481], ["C", 0.5, 0.3333, 0.481], ["C", 0.6667, 0.6667, 0.481], ["C", 0.8333, 0.0, 0.481], ["C", 0.6667, 0.1667, 0.481], ["C", 0.8333, 0.5, 0.481], ["C", 0.0, 0.8333, 0.481], ["C", 0.0, 0.3333, 0.481], ["Si", 0.1667, 0.6667, 0.4392], ["Si", 0.3333, 0.0, 0.4392], ["Si", 0.1667, 0.1667, 0.4392], ["Si", 0.3333, 0.5, 0.4392], ["Si", 0.5, 0.8333, 0.4392], ["Si", 0.5, 0.3333, 0.4392], ["Si", 0.6667, 0.6667, 0.4392], ["Si", 0.8333, 0.0, 0.4392], ["Si", 0.6667, 0.1667, 0.4392], ["Si", 0.8333, 0.5, 0.4392], ["Si", 0.0, 0.8333, 0.4392], ["Si", 0.0, 0.3333, 0.4392], ["C", 1.0, 0.5, 0.4254], ["C", 0.1667, 0.8333, 0.4254], ["C", 0.0, 0.0, 0.4254], ["C", 0.1667, 0.3333, 0.4254], ["C", 0.3333, 0.6667, 0.4254], ["C", 0.3333, 0.1667, 0.4254], ["C", 0.5, 0.5, 0.4254], ["C", 0.6667, 0.8333, 0.4254], ["C", 0.5, 1.0, 0.4254], ["C", 0.6667, 0.3333, 0.4254], ["C", 0.8333, 0.6667, 0.4254], ["C", 0.8333, 0.1667, 0.4254], ["Si", 1.0, 0.5, 0.3835], ["Si", 0.1667, 0.8333, 0.3835], ["Si", 0.0, 0.0, 0.3835], ["Si", 0.1667, 0.3333, 0.3835], ["Si", 0.3333, 0.6667, 0.3835], ["Si", 0.3333, 0.1667, 0.3835], ["Si", 0.5, 0.5, 0.3835], ["Si", 0.6667, 0.8333, 0.3835], ["Si", 0.5, 1.0, 0.3835], ["Si", 0.6667, 0.3333, 0.3835], ["Si", 0.8333, 0.6667, 0.3835], ["Si", 0.8333, 0.1667, 0.3835], ["C", 0.1667, 0.6667, 0.3696], ["C", 0.3333, 0.0, 0.3696], ["C", 0.1667, 0.1667, 0.3696], ["C", 0.3333, 0.5, 0.3696], ["C", 0.5, 0.8333, 0.3696], ["C", 0.5, 0.3333, 0.3696], ["C", 0.6667, 0.6667, 0.3696], ["C", 0.8333, 0.0, 0.3696], ["C", 0.6667, 0.1667, 0.3696], ["C", 0.8333, 0.5, 0.3696], ["C", 0.0, 0.8333, 0.3696], ["C", 0.0, 0.3333, 0.3696], ["H", 0.1667, 0.6667, 0.3459], ["H", 0.3333, 0.0, 0.3459], ["H", 0.1667, 0.1667, 0.3459], ["H", 0.3333, 0.5, 0.3459], ["H", 0.5, 0.8333, 0.3459], ["H", 0.5, 0.3333, 0.3459], ["H", 0.6667, 0.6667, 0.3459], ["H", 0.8333, 0.0, 0.3459], ["H", 0.6667, 0.1667, 0.3459], ["H", 0.8333, 0.5, 0.3459], ["H", 0.0, 0.8333, 0.3459], ["H", 0.0, 0.3333, 0.3459], ["Si", 0.9953, 0.4964, 0.9992], ["Si", 0.1612, 0.8346, 0.9991], ["Si", 0.0039, 0.0083, 0.9997], ["Si", 0.167, 0.3377, 0.0001], ["Si", 0.3319, 0.669, 0.998], ["Si", 0.3332, 0.1736, 0.9988], ["Si", 0.5032, 0.5081, 0.9993], ["Si", 0.6749, 0.8381, 0.9997], ["Si", 0.4915, 0.9983, 0.9986], ["Si", 0.6629, 0.3296, 0.9992], ["Si", 0.8313, 0.6659, 0.0013], ["Si", 0.8285, 0.1641, 0.9989], ["C", 0.1637, 0.6671, 0.0124], ["C", 0.3285, 0.0021, 0.013], ["C", 0.1691, 0.1726, 0.014], ["C", 0.334, 0.5045, 0.0133], ["C", 0.5007, 0.8348, 0.0121], ["C", 0.5003, 0.3376, 0.013], ["C", 0.6674, 0.6696, 0.0147], ["C", 0.836, 0.0045, 0.0141], ["C", 0.6618, 0.1632, 0.0132], ["C", 0.8307, 0.4974, 0.0137], ["C", 0.9981, 0.836, 0.0138], ["C", 0.9966, 0.3319, 0.0133], ["Si", 0.1662, 0.6667, 0.055], ["Si", 0.3324, 0.0005, 0.0552], ["Si", 0.1673, 0.1677, 0.0556], ["Si", 0.3337, 0.5011, 0.0553], ["Si", 0.5001, 0.8335, 0.0548], ["Si", 0.5, 0.3341, 0.0552], ["Si", 0.6665, 0.6671, 0.0559], ["Si", 0.8339, 0.001, 0.0556], ["Si", 0.6657, 0.1657, 0.0552], ["Si", 0.8329, 0.4991, 0.0555], ["Si", 1.0, 0.8341, 0.0556], ["Si", 0.9991, 0.3328, 0.0554], ["C", 0.1667, 0.5, 0.0695], ["C", 0.3333, 0.8333, 0.0695], ["C", 0.1667, 1.0, 0.0695], ["C", 0.3333, 0.3333, 0.0695], ["C", 0.5, 0.6667, 0.0695], ["C", 0.5, 0.1667, 0.0695], ["C", 0.6667, 0.5, 0.0695], ["C", 0.8333, 0.8333, 0.0695], ["C", 0.6667, 1.0, 0.0695], ["C", 0.8333, 0.3333, 0.0695], ["C", 0.0, 0.6667, 0.0695], ["C", 0.0, 0.1667, 0.0695], ["Si", 0.1667, 0.5, 0.1114], ["Si", 0.3333, 0.8333, 0.1114], ["Si", 0.1667, 1.0, 0.1114], ["Si", 0.3333, 0.3333, 0.1114], ["Si", 0.5, 0.6667, 0.1114], ["Si", 0.5, 0.1667, 0.1114], ["Si", 0.6667, 0.5, 0.1114], ["Si", 0.8333, 0.8333, 0.1114], ["Si", 0.6667, 1.0, 0.1114], ["Si", 0.8333, 0.3333, 0.1114], ["Si", 0.0, 0.6667, 0.1114], ["Si", 0.0, 0.1667, 0.1114], ["C", 0.1667, 0.6667, 0.1254], ["C", 0.3333, 0.0, 0.1254], ["C", 0.1667, 0.1667, 0.1254], ["C", 0.3333, 0.5, 0.1254], ["C", 0.5, 0.8333, 0.1254], ["C", 0.5, 0.3333, 0.1254], ["C", 0.6667, 0.6667, 0.1254], ["C", 0.8333, 0.0, 0.1254], ["C", 0.6667, 0.1667, 0.1254], ["C", 0.8333, 0.5, 0.1254], ["C", 0.0, 0.8333, 0.1254], ["C", 0.0, 0.3333, 0.1254], ["Si", 0.1667, 0.6667, 0.1671], ["Si", 0.3333, 0.0, 0.1671], ["Si", 0.1667, 0.1667, 0.1671], ["Si", 0.3333, 0.5, 0.1671], ["Si", 0.5, 0.8333, 0.1671], ["Si", 0.5, 0.3333, 0.1671], ["Si", 0.6667, 0.6667, 0.1671], ["Si", 0.8333, 0.0, 0.1671], ["Si", 0.6667, 0.1667, 0.1671], ["Si", 0.8333, 0.5, 0.1671], ["Si", 0.0, 0.8333, 0.1671], ["Si", 0.0, 0.3333, 0.1671], ["C", 1.0, 0.5, 0.1809], ["C", 0.1667, 0.8333, 0.1809], ["C", 0.0, 0.0, 0.1809], ["C", 0.1667, 0.3333, 0.1809], ["C", 0.3333, 0.6667, 0.1809], ["C", 0.3333, 0.1667, 0.1809], ["C", 0.5, 0.5, 0.1809], ["C", 0.6667, 0.8333, 0.1809], ["C", 0.5, 1.0, 0.1809], ["C", 0.6667, 0.3333, 0.1809], ["C", 0.8333, 0.6667, 0.1809], ["C", 0.8333, 0.1667, 0.1809], ["Si", 1.0, 0.5, 0.2229], ["Si", 0.1667, 0.8333, 0.2229], ["Si", 0.0, 0.0, 0.2229], ["Si", 0.1667, 0.3333, 0.2229], ["Si", 0.3333, 0.6667, 0.2229], ["Si", 0.3333, 0.1667, 0.2229], ["Si", 0.5, 0.5, 0.2229], ["Si", 0.6667, 0.8333, 0.2229], ["Si", 0.5, 1.0, 0.2229], ["Si", 0.6667, 0.3333, 0.2229], ["Si", 0.8333, 0.6667, 0.2229], ["Si", 0.8333, 0.1667, 0.2229], ["C", 0.1667, 0.6667, 0.2368], ["C", 0.3333, 0.0, 0.2368], ["C", 0.1667, 0.1667, 0.2368], ["C", 0.3333, 0.5, 0.2368], ["C", 0.5, 0.8333, 0.2368], ["C", 0.5, 0.3333, 0.2368], ["C", 0.6667, 0.6667, 0.2368], ["C", 0.8333, 0.0, 0.2368], ["C", 0.6667, 0.1667, 0.2368], ["C", 0.8333, 0.5, 0.2368], ["C", 0.0, 0.8333, 0.2368], ["C", 0.0, 0.3333, 0.2368], ["H", 0.1667, 0.6667, 0.2605], ["H", 0.3333, 0.0, 0.2605], ["H", 0.1667, 0.1667, 0.2605], ["H", 0.3333, 0.5, 0.2605], ["H", 0.5, 0.8333, 0.2605], ["H", 0.5, 0.3333, 0.2605], ["H", 0.6667, 0.6667, 0.2605], ["H", 0.8333, 0.0, 0.2605], ["H", 0.6667, 0.1667, 0.2605], ["H", 0.8333, 0.5, 0.2605], ["H", 0.0, 0.8333, 0.2605], ["H", 0.0, 0.3333, 0.2605], ["O", 0.2907, 0.2739, 0.8497], ["Er", 0.3459, 0.3544, 0.6723], ["O", 0.5104, 0.5251, 0.9629], ["O", 0.9987, 0.2717, 0.8476], ["O", 0.9103, 0.8939, 0.8457], ["O", 0.8314, 0.3061, 0.7026], ["O", 0.3284, 0.6732, 0.9614], ["Er", 0.4559, 0.7027, 0.8017], ["Dy", 0.1102, 0.6717, 0.8055], ["O", 0.6809, 0.3533, 0.6434], ["Er", 0.6726, 0.7205, 0.8605], ["Er", 0.0052, 0.2978, 0.7978], ["Dy", 0.0511, 0.7818, 0.8711], ["O", 0.0166, 0.021, 0.964], ["O", 0.5848, 0.9293, 0.9038], ["O", 0.6773, 0.6902, 0.6958], ["O", 0.8651, 0.9156, 0.7452], ["O", 0.3094, 0.3207, 0.7225], ["O", 0.9547, 0.6221, 0.7037], ["O", 0.9991, 0.4871, 0.6429], ["O", 0.6825, 0.7282, 0.7961], ["Dy", 0.0859, 0.8064, 0.7358], ["O", 0.4679, 0.9054, 0.7888], ["Er", 0.5125, 0.7608, 0.6796], ["O", 0.3333, 0.1856, 0.9622], ["O", 0.61, 0.5072, 0.8414], ["O", 0.418, 0.5063, 0.7739], ["Er", 0.901, 0.8415, 0.9354], ["Dy", 0.2859, 0.0112, 0.6738], ["O", 0.2917, 0.8385, 0.7011], ["Dy", 0.7387, 0.5303, 0.6768], ["O", 0.1404, 0.2741, 0.9027], ["Er", 0.0047, 0.3066, 0.673], ["O", 0.8206, 0.1596, 0.9621], ["O", 0.4776, 0.7332, 0.8488], ["O", 0.4698, 0.721, 0.7339], ["O", 0.2482, 0.8222, 0.8999], ["Dy", 0.7366, 0.4891, 0.9308], ["Er", 0.4381, 0.9162, 0.7401], ["Dy", 0.4915, 0.2676, 0.7404], ["Dy", 0.0711, 0.119, 0.8674], ["O", 0.327, 0.1822, 0.6417], ["O", 0.6777, 0.8484, 0.6444], ["O", 0.2283, 0.8318, 0.8387], ["O", 0.0882, 0.9533, 0.6999], ["O", 0.535, 0.3923, 0.9067], ["O", 0.9434, 0.6621, 0.9108], ["O", 0.5199, 0.2881, 0.7925], ["Er", 0.8033, 0.1028, 0.7352], ["O", 0.4528, 0.1027, 0.8964], ["O", 0.7977, 0.3198, 0.9086], ["Dy", 0.8994, 0.9221, 0.7951], ["O", 0.6587, 0.3166, 0.9632], ["O", 0.8077, 0.0887, 0.7878], ["O", 0.6171, 0.1506, 0.7482], ["Dy", 0.141, 0.6556, 0.9323], ["Er", 0.6329, 0.1222, 0.9303], ["Dy", 0.2588, 0.5071, 0.7394], ["Er", 0.3472, 0.3712, 0.9325], ["O", 0.6975, 0.4932, 0.745], ["O", 0.8457, 0.689, 0.6438], ["O", 0.1747, 0.3313, 0.6418], ["O", 0.1481, 0.6459, 0.7542], ["Er", 0.878, 0.3787, 0.8641], ["O", 0.6539, 0.2222, 0.8447], ["O", 0.7136, 0.7328, 0.9062], ["Dy", 0.8819, 0.9043, 0.6763], ["O", 0.9897, 0.4838, 0.9625], ["O", 0.1518, 0.8324, 0.9622], ["O", 0.3416, 0.683, 0.6439], ["O", 0.167, 0.8325, 0.6425], ["O", 0.9623, 0.1208, 0.7002], ["Dy", 0.6471, 0.166, 0.6731], ["O", 0.8235, 0.1705, 0.6431], ["O", 0.2856, 0.0349, 0.7445], ["O", 0.8276, 0.6587, 0.9654], ["Dy", 0.9958, 0.3108, 0.933], ["O", 0.9649, 0.7443, 0.7813], ["Er", 0.2402, 0.4755, 0.8682], ["Dy", 0.4286, 0.9089, 0.87], ["O", 0.4813, 0.0062, 0.6438], ["O", 0.2198, 0.5006, 0.6919], ["Dy", 0.8975, 0.4533, 0.7407], ["O", 0.0133, 0.0149, 0.6408], ["Dy", 0.5314, 0.7394, 0.9318], ["Er", 0.3401, 0.3189, 0.8025], ["O", 0.6198, 0.9764, 0.7025], ["O", 0.4925, 0.2406, 0.6918], ["Dy", 0.2778, 0.0108, 0.9302], ["O", 0.5144, 0.512, 0.645], ["O", 0.3843, 0.558, 0.904], ["O", 0.0814, 0.4961, 0.8937], ["O", 0.0905, 0.9744, 0.9001], ["Dy", 0.6297, 0.144, 0.7982], ["Dy", 0.5042, 0.2905, 0.866], ["Dy", 0.1493, 0.6569, 0.6723], ["O", 0.4693, 0.994, 0.9624], ["Dy", 0.7434, 0.5262, 0.803], ["O", 0.1168, 0.158, 0.787], ["Dy", 0.1158, 0.1213, 0.7349], ["Er", 0.6559, 0.6828, 0.7448], ["O", 0.7014, 0.8435, 0.9641], ["O", 0.1688, 0.3458, 0.9638], ["O", 0.0249, 0.322, 0.7479], ["O", 0.9275, 0.5846, 0.8391], ["O", 0.8598, 0.398, 0.79], ["O", 0.2117, 0.5238, 0.8127]]}, "structure_after_r2scan": {"lattice_angstrom": [[9.228, 5.328, 0.0], [-9.228, 5.328, 0.0], [0.0, 0.0, 45.194]], "sites_fractional": [["Si", 0.9998, 0.4992, 0.6078], ["Si", 0.1667, 0.8324, 0.6065], ["Si", 0.0068, 0.004, 0.6058], ["Si", 0.1675, 0.3333, 0.6053], ["Si", 0.3394, 0.6707, 0.6077], ["Si", 0.3339, 0.172, 0.6058], ["Si", 0.5039, 0.5059, 0.608], ["Si", 0.6741, 0.8395, 0.6074], ["Si", 0.4961, 0.0006, 0.6072], ["Si", 0.6695, 0.3358, 0.6081], ["Si", 0.8391, 0.6728, 0.6071], ["Si", 0.8326, 0.1665, 0.6066], ["C", 0.1689, 0.6659, 0.5937], ["C", 0.3319, 0.0021, 0.5929], ["C", 0.1694, 0.1701, 0.5913], ["C", 0.3363, 0.5028, 0.5934], ["C", 0.5042, 0.8371, 0.5936], ["C", 0.5038, 0.3383, 0.5938], ["C", 0.6699, 0.6702, 0.5937], ["C", 0.8377, 0.0032, 0.5927], ["C", 0.6656, 0.1675, 0.5935], ["C", 0.8354, 0.5026, 0.5937], ["C", 0.0032, 0.8354, 0.5922], ["C", 0.9999, 0.3342, 0.593], ["Si", 0.1668, 0.666, 0.5512], ["Si", 0.3327, 0.0003, 0.5509], ["Si", 0.167, 0.167, 0.5502], ["Si", 0.3342, 0.5007, 0.5511], ["Si", 0.5009, 0.834, 0.5513], ["Si", 0.5009, 0.3346, 0.5513], ["Si", 0.667, 0.667, 0.5512], ["Si", 0.8338, 0.0004, 0.5509], ["Si", 0.6662, 0.1667, 0.5512], ["Si", 0.8337, 0.5003, 0.5513], ["Si", 0.0005, 0.8334, 0.5507], ["Si", 0.9997, 0.3335, 0.5509], ["C", 0.1667, 0.5, 0.5369], ["C", 0.3333, 0.8333, 0.5369], ["C", 0.1667, 1.0, 0.5369], ["C", 0.3333, 0.3333, 0.5369], ["C", 0.5, 0.6667, 0.5369], ["C", 0.5, 0.1667, 0.5369], ["C", 0.6667, 0.5, 0.5369], ["C", 0.8333, 0.8333, 0.5369], ["C", 0.6667, 1.0, 0.5369], ["C", 0.8333, 0.3333, 0.5369], ["C", 0.0, 0.6667, 0.5369], ["C", 0.0, 0.1667, 0.5369], ["Si", 0.1667, 0.5, 0.4949], ["Si", 0.3333, 0.8333, 0.4949], ["Si", 0.1667, 1.0, 0.4949], ["Si", 0.3333, 0.3333, 0.4949], ["Si", 0.5, 0.6667, 0.4949], ["Si", 0.5, 0.1667, 0.4949], ["Si", 0.6667, 0.5, 0.4949], ["Si", 0.8333, 0.8333, 0.4949], ["Si", 0.6667, 1.0, 0.4949], ["Si", 0.8333, 0.3333, 0.4949], ["Si", 0.0, 0.6667, 0.4949], ["Si", 0.0, 0.1667, 0.4949], ["C", 0.1667, 0.6667, 0.481], ["C", 0.3333, 0.0, 0.481], ["C", 0.1667, 0.1667, 0.481], ["C", 0.3333, 0.5, 0.481], ["C", 0.5, 0.8333, 0.481], ["C", 0.5, 0.3333, 0.481], ["C", 0.6667, 0.6667, 0.481], ["C", 0.8333, 0.0, 0.481], ["C", 0.6667, 0.1667, 0.481], ["C", 0.8333, 0.5, 0.481], ["C", 0.0, 0.8333, 0.481], ["C", 0.0, 0.3333, 0.481], ["Si", 0.1667, 0.6667, 0.4392], ["Si", 0.3333, 0.0, 0.4392], ["Si", 0.1667, 0.1667, 0.4392], ["Si", 0.3333, 0.5, 0.4392], ["Si", 0.5, 0.8333, 0.4392], ["Si", 0.5, 0.3333, 0.4392], ["Si", 0.6667, 0.6667, 0.4392], ["Si", 0.8333, 0.0, 0.4392], ["Si", 0.6667, 0.1667, 0.4392], ["Si", 0.8333, 0.5, 0.4392], ["Si", 0.0, 0.8333, 0.4392], ["Si", 0.0, 0.3333, 0.4392], ["C", 1.0, 0.5, 0.4254], ["C", 0.1667, 0.8333, 0.4254], ["C", 0.0, 0.0, 0.4254], ["C", 0.1667, 0.3333, 0.4254], ["C", 0.3333, 0.6667, 0.4254], ["C", 0.3333, 0.1667, 0.4254], ["C", 0.5, 0.5, 0.4254], ["C", 0.6667, 0.8333, 0.4254], ["C", 0.5, 1.0, 0.4254], ["C", 0.6667, 0.3333, 0.4254], ["C", 0.8333, 0.6667, 0.4254], ["C", 0.8333, 0.1667, 0.4254], ["Si", 1.0, 0.5, 0.3835], ["Si", 0.1667, 0.8333, 0.3835], ["Si", 0.0, 0.0, 0.3835], ["Si", 0.1667, 0.3333, 0.3835], ["Si", 0.3333, 0.6667, 0.3835], ["Si", 0.3333, 0.1667, 0.3835], ["Si", 0.5, 0.5, 0.3835], ["Si", 0.6667, 0.8333, 0.3835], ["Si", 0.5, 1.0, 0.3835], ["Si", 0.6667, 0.3333, 0.3835], ["Si", 0.8333, 0.6667, 0.3835], ["Si", 0.8333, 0.1667, 0.3835], ["C", 0.1667, 0.6667, 0.3696], ["C", 0.3333, 0.0, 0.3696], ["C", 0.1667, 0.1667, 0.3696], ["C", 0.3333, 0.5, 0.3696], ["C", 0.5, 0.8333, 0.3696], ["C", 0.5, 0.3333, 0.3696], ["C", 0.6667, 0.6667, 0.3696], ["C", 0.8333, 0.0, 0.3696], ["C", 0.6667, 0.1667, 0.3696], ["C", 0.8333, 0.5, 0.3696], ["C", 0.0, 0.8333, 0.3696], ["C", 0.0, 0.3333, 0.3696], ["H", 0.1667, 0.6667, 0.3459], ["H", 0.3333, 0.0, 0.3459], ["H", 0.1667, 0.1667, 0.3459], ["H", 0.3333, 0.5, 0.3459], ["H", 0.5, 0.8333, 0.3459], ["H", 0.5, 0.3333, 0.3459], ["H", 0.6667, 0.6667, 0.3459], ["H", 0.8333, 0.0, 0.3459], ["H", 0.6667, 0.1667, 0.3459], ["H", 0.8333, 0.5, 0.3459], ["H", 0.0, 0.8333, 0.3459], ["H", 0.0, 0.3333, 0.3459], ["Si", 0.9944, 0.4923, 0.9993], ["Si", 0.1597, 0.8299, 0.9993], ["Si", 0.0019, 0.0032, 0.9994], ["Si", 0.1654, 0.3337, 0.0], ["Si", 0.3323, 0.6666, 0.9987], ["Si", 0.3314, 0.1698, 0.9988], ["Si", 0.501, 0.5034, 0.9992], ["Si", 0.6741, 0.8344, 0.9998], ["Si", 0.4907, 0.9959, 0.9988], ["Si", 0.6622, 0.3273, 0.9989], ["Si", 0.8292, 0.6612, 0.0011], ["Si", 0.8272, 0.1607, 0.9991], ["C", 0.1631, 0.6637, 0.0125], ["C", 0.3271, 0.9988, 0.0129], ["C", 0.167, 0.1686, 0.0138], ["C", 0.3325, 0.5007, 0.0132], ["C", 0.5008, 0.8331, 0.0122], ["C", 0.4992, 0.3342, 0.0128], ["C", 0.6656, 0.6655, 0.0145], ["C", 0.835, 0.0014, 0.014], ["C", 0.6611, 0.1612, 0.013], ["C", 0.8302, 0.4944, 0.0135], ["C", 0.9965, 0.8318, 0.0135], ["C", 0.9958, 0.3286, 0.0133], ["Si", 0.1658, 0.666, 0.0551], ["Si", 0.332, 0.9999, 0.0552], ["Si", 0.1669, 0.167, 0.0555], ["Si", 0.3334, 0.5003, 0.0553], ["Si", 0.5004, 0.8334, 0.0549], ["Si", 0.4998, 0.3336, 0.0551], ["Si", 0.6662, 0.6663, 0.0558], ["Si", 0.8338, 0.0005, 0.0555], ["Si", 0.6655, 0.1653, 0.0552], ["Si", 0.8327, 0.4985, 0.0555], ["Si", 0.9995, 0.8333, 0.0554], ["Si", 0.9989, 0.3321, 0.0554], ["C", 0.1667, 0.5, 0.0695], ["C", 0.3333, 0.8333, 0.0695], ["C", 0.1667, 1.0, 0.0695], ["C", 0.3333, 0.3333, 0.0695], ["C", 0.5, 0.6667, 0.0695], ["C", 0.5, 0.1667, 0.0695], ["C", 0.6667, 0.5, 0.0695], ["C", 0.8333, 0.8333, 0.0695], ["C", 0.6667, 1.0, 0.0695], ["C", 0.8333, 0.3333, 0.0695], ["C", 0.0, 0.6667, 0.0695], ["C", 0.0, 0.1667, 0.0695], ["Si", 0.1667, 0.5, 0.1114], ["Si", 0.3333, 0.8333, 0.1114], ["Si", 0.1667, 1.0, 0.1114], ["Si", 0.3333, 0.3333, 0.1114], ["Si", 0.5, 0.6667, 0.1114], ["Si", 0.5, 0.1667, 0.1114], ["Si", 0.6667, 0.5, 0.1114], ["Si", 0.8333, 0.8333, 0.1114], ["Si", 0.6667, 1.0, 0.1114], ["Si", 0.8333, 0.3333, 0.1114], ["Si", 0.0, 0.6667, 0.1114], ["Si", 0.0, 0.1667, 0.1114], ["C", 0.1667, 0.6667, 0.1254], ["C", 0.3333, 0.0, 0.1254], ["C", 0.1667, 0.1667, 0.1254], ["C", 0.3333, 0.5, 0.1254], ["C", 0.5, 0.8333, 0.1254], ["C", 0.5, 0.3333, 0.1254], ["C", 0.6667, 0.6667, 0.1254], ["C", 0.8333, 0.0, 0.1254], ["C", 0.6667, 0.1667, 0.1254], ["C", 0.8333, 0.5, 0.1254], ["C", 0.0, 0.8333, 0.1254], ["C", 0.0, 0.3333, 0.1254], ["Si", 0.1667, 0.6667, 0.1671], ["Si", 0.3333, 0.0, 0.1671], ["Si", 0.1667, 0.1667, 0.1671], ["Si", 0.3333, 0.5, 0.1671], ["Si", 0.5, 0.8333, 0.1671], ["Si", 0.5, 0.3333, 0.1671], ["Si", 0.6667, 0.6667, 0.1671], ["Si", 0.8333, 0.0, 0.1671], ["Si", 0.6667, 0.1667, 0.1671], ["Si", 0.8333, 0.5, 0.1671], ["Si", 0.0, 0.8333, 0.1671], ["Si", 0.0, 0.3333, 0.1671], ["C", 1.0, 0.5, 0.1809], ["C", 0.1667, 0.8333, 0.1809], ["C", 0.0, 0.0, 0.1809], ["C", 0.1667, 0.3333, 0.1809], ["C", 0.3333, 0.6667, 0.1809], ["C", 0.3333, 0.1667, 0.1809], ["C", 0.5, 0.5, 0.1809], ["C", 0.6667, 0.8333, 0.1809], ["C", 0.5, 1.0, 0.1809], ["C", 0.6667, 0.3333, 0.1809], ["C", 0.8333, 0.6667, 0.1809], ["C", 0.8333, 0.1667, 0.1809], ["Si", 1.0, 0.5, 0.2229], ["Si", 0.1667, 0.8333, 0.2229], ["Si", 0.0, 0.0, 0.2229], ["Si", 0.1667, 0.3333, 0.2229], ["Si", 0.3333, 0.6667, 0.2229], ["Si", 0.3333, 0.1667, 0.2229], ["Si", 0.5, 0.5, 0.2229], ["Si", 0.6667, 0.8333, 0.2229], ["Si", 0.5, 1.0, 0.2229], ["Si", 0.6667, 0.3333, 0.2229], ["Si", 0.8333, 0.6667, 0.2229], ["Si", 0.8333, 0.1667, 0.2229], ["C", 0.1667, 0.6667, 0.2368], ["C", 0.3333, 0.0, 0.2368], ["C", 0.1667, 0.1667, 0.2368], ["C", 0.3333, 0.5, 0.2368], ["C", 0.5, 0.8333, 0.2368], ["C", 0.5, 0.3333, 0.2368], ["C", 0.6667, 0.6667, 0.2368], ["C", 0.8333, 0.0, 0.2368], ["C", 0.6667, 0.1667, 0.2368], ["C", 0.8333, 0.5, 0.2368], ["C", 0.0, 0.8333, 0.2368], ["C", 0.0, 0.3333, 0.2368], ["H", 0.1667, 0.6667, 0.2605], ["H", 0.3333, 0.0, 0.2605], ["H", 0.1667, 0.1667, 0.2605], ["H", 0.3333, 0.5, 0.2605], ["H", 0.5, 0.8333, 0.2605], ["H", 0.5, 0.3333, 0.2605], ["H", 0.6667, 0.6667, 0.2605], ["H", 0.8333, 0.0, 0.2605], ["H", 0.6667, 0.1667, 0.2605], ["H", 0.8333, 0.5, 0.2605], ["H", 0.0, 0.8333, 0.2605], ["H", 0.0, 0.3333, 0.2605], ["O", 0.2883, 0.2162, 0.8461], ["Er", 0.3327, 0.3475, 0.6707], ["O", 0.5046, 0.5157, 0.9626], ["O", 0.9972, 0.2549, 0.8481], ["O", 0.9012, 0.8691, 0.8458], ["O", 0.8304, 0.2994, 0.7038], ["O", 0.3317, 0.6713, 0.9622], ["Er", 0.445, 0.6561, 0.8045], ["Dy", 0.11, 0.6557, 0.8069], ["O", 0.677, 0.3385, 0.6447], ["Er", 0.6787, 0.6965, 0.8622], ["Er", 0.0162, 0.2875, 0.7991], ["Dy", 0.0564, 0.7667, 0.8721], ["O", 0.0131, 0.0098, 0.9635], ["O", 0.5908, 0.9227, 0.9059], ["O", 0.7051, 0.6763, 0.6942], ["O", 0.8575, 0.9086, 0.7451], ["O", 0.3159, 0.3106, 0.7197], ["O", 0.9821, 0.6245, 0.7056], ["O", 0.9966, 0.4917, 0.645], ["O", 0.6714, 0.6863, 0.7924], ["Dy", 0.1161, 0.8115, 0.7379], ["O", 0.4705, 0.8567, 0.7864], ["Er", 0.5347, 0.7233, 0.676], ["O", 0.3305, 0.1802, 0.962], ["O", 0.6256, 0.4889, 0.8438], ["O", 0.351, 0.433, 0.7811], ["Er", 0.9019, 0.8285, 0.9357], ["Dy", 0.2874, 0.0071, 0.6728], ["O", 0.2977, 0.8424, 0.7055], ["Dy", 0.7826, 0.5252, 0.676], ["O", 0.1415, 0.261, 0.9012], ["Er", 0.9996, 0.3019, 0.6732], ["O", 0.8178, 0.1549, 0.962], ["O", 0.4998, 0.7249, 0.8488], ["O", 0.4837, 0.6764, 0.7312], ["O", 0.2523, 0.8101, 0.9002], ["Dy", 0.7297, 0.4819, 0.9296], ["Er", 0.4611, 0.8699, 0.7376], ["Dy", 0.501, 0.2443, 0.7402], ["Dy", 0.0713, 0.099, 0.8662], ["O", 0.3304, 0.1843, 0.6423], ["O", 0.6887, 0.8465, 0.644], ["O", 0.2359, 0.8244, 0.8391], ["O", 0.0991, 0.9529, 0.7033], ["O", 0.5196, 0.3763, 0.9058], ["O", 0.947, 0.6551, 0.9123], ["O", 0.5407, 0.2691, 0.7922], ["Er", 0.809, 0.0943, 0.7359], ["O", 0.4557, 0.0884, 0.8978], ["O", 0.7846, 0.3101, 0.9069], ["Dy", 0.8899, 0.8994, 0.7955], ["O", 0.6584, 0.3137, 0.9628], ["O", 0.8096, 0.0825, 0.788], ["O", 0.6069, 0.1057, 0.7483], ["Dy", 0.1452, 0.6454, 0.9333], ["Er", 0.6324, 0.1157, 0.9312], ["Dy", 0.2643, 0.4816, 0.7395], ["Er", 0.3427, 0.3618, 0.9328], ["O", 0.7066, 0.4748, 0.7454], ["O", 0.8509, 0.6847, 0.6434], ["O", 0.1662, 0.3265, 0.6417], ["O", 0.165, 0.6319, 0.755], ["Er", 0.8709, 0.3578, 0.8633], ["O", 0.6479, 0.1851, 0.8447], ["O", 0.7082, 0.7063, 0.908], ["Dy", 0.8928, 0.903, 0.6772], ["O", 0.9889, 0.4743, 0.9625], ["O", 0.149, 0.8228, 0.9621], ["O", 0.3528, 0.6791, 0.6444], ["O", 0.1689, 0.8229, 0.643], ["O", 0.9649, 0.1181, 0.6995], ["Dy", 0.6451, 0.138, 0.6739], ["O", 0.8271, 0.167, 0.6431], ["O", 0.2788, 0.0662, 0.7565], ["O", 0.8238, 0.6494, 0.9651], ["Dy", 0.9937, 0.3008, 0.9331], ["O", 0.9704, 0.7372, 0.7792], ["Er", 0.2226, 0.4566, 0.8699], ["Dy", 0.4376, 0.8993, 0.8714], ["O", 0.4779, 0.9997, 0.6434], ["O", 0.2136, 0.4833, 0.6918], ["Dy", 0.9194, 0.4547, 0.7419], ["O", 0.0229, 0.009, 0.6414], ["Dy", 0.5302, 0.7273, 0.9326], ["Er", 0.3203, 0.2345, 0.7988], ["O", 0.6321, 0.943, 0.7021], ["O", 0.4848, 0.1844, 0.6943], ["Dy", 0.2782, 0.002, 0.9311], ["O", 0.5024, 0.5151, 0.6457], ["O", 0.3628, 0.5477, 0.9062], ["O", 0.067, 0.477, 0.8942], ["O", 0.0874, 0.9589, 0.9002], ["Dy", 0.6153, 0.0963, 0.7983], ["Dy", 0.5034, 0.2685, 0.866], ["Dy", 0.171, 0.6576, 0.6732], ["O", 0.4672, 0.9923, 0.9624], ["Dy", 0.7376, 0.4979, 0.8026], ["O", 0.0881, 0.1226, 0.7899], ["Dy", 0.1159, 0.1193, 0.7365], ["Er", 0.6867, 0.675, 0.7424], ["O", 0.7012, 0.837, 0.9642], ["O", 0.1664, 0.3396, 0.9634], ["O", 0.0294, 0.3013, 0.7486], ["O", 0.9301, 0.5685, 0.8405], ["O", 0.8898, 0.405, 0.7905], ["O", 0.2047, 0.5196, 0.8202]]}, "definitions": "The barrier for holes is the channel's valence edge less the insulator's, and that for electrons is the insulator's conduction edge less the channel's. By our own rule, the glass's valence edge passes over one filled level for every 20 anions, which in oxides usually puts it 0.2 to 0.7 eV under the highest, and with nitrogen can put it further. Its conduction edge passes over up to as many empty levels that are spread over fewer than ten atoms.", "run_times": ["r²SCAN and HSE06 on the channel's crystal in our DFT code (8 atoms): 8 s on 16 vCPUs (Intel Xeon).", "melt, quench and vibrations of the glass with PET-MAD, 6 runs (100 atoms): 911 to 1,577 s each on 4 vCPUs (AMD EPYC, Intel Xeon).", "r²SCAN relaxation of the glass in our DFT code, 6 runs (100 atoms): 130 to 824 s each on 16 vCPUs (Intel Xeon).", "levels of the glass in our DFT code, once with HSE06 and twice with dielectric-dependent PBE0, 6 runs (100 atoms): 426 to 538 s each on 16 vCPUs (Intel Xeon).", "melt and quench of the insulator on the channel with PET-MAD, 10 runs (275 atoms): 798 to 2,029 s each on 16 vCPUs (AMD EPYC, Intel Xeon).", "r²SCAN relaxation of the stack in our DFT code, 10 runs (371 atoms): 338 to 924 s each on 16 vCPUs (Intel Xeon)."]}